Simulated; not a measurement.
{"formula": "Cs3NaPu2Cl9", "space_group": "P-3m1", "property": "magnetic ground state among collinear orders", "method": {"name": "r²SCAN+rVV10", "program": "dft", "known_error": "On compounds of Ce, Yb and the actinides in our tests, it told rightly whether a magnet has a net moment or is an antiferromagnet in 29 of 41, and gave moments to 30 of 43 that have no magnetic order."}, "notes": ["The moments are spins alone, and a site's is that within a sphere whose radius is about 0.4 of its atom's shortest bond.", "The values with spin–orbit coupling rest on a further run, with no atom moved and the spins started along c. All the others leave it out. A small change in an actinide's spin doesn't show that the coupling matters little.", "A partly filled 5f shell has several states in r²SCAN, and a calculation can end in one that is up to 0.1 eV per atom above the lowest, with another gap and another ranking of the magnetic orders. In our tests, r²SCAN's volumes for metals with moments on plutonium ran from 6% too small to 10% too large. In our tests, r²SCAN put plutonium's dihalides, Pu₂Cl₅ and Pu₂Br₅ 50 to 150 meV per atom below mixtures of the metal and the trihalide. That is doubtful, since a study of the phase diagram of Pu and PuCl₃ found no lower chloride (Los Alamos report LADC-5728).", "The moments on plutonium are the spins alone, without the orbital moment, which opposes the spin and is usually as large or larger. The real moments on plutonium, and their order, may be quite different, and in many such metals they vanish. With five 5f electrons plutonium's real moment is about 1 μB at most, and with six it is zero, so a larger spin here doesn't mean a larger real moment.", "Without a U, r²SCAN+rVV10 can turn an insulating oxide or halide with moments into a metal.", "r²SCAN+rVV10 can give a metal moments that are too large, or that the real one lacks, and can choose the wrong order."], "caution": "Some of these results are doubtful; see the notes after them.", "structure": {"cell": {"a": 7.709, "c": 9.48}, "sites": [["Cs", "1a", 0, 0, 0], ["Cs", "2d", "1/3", "2/3", 0.3456], ["Na", "1b", 0, 0, 0.5], ["Pu", "2d", "1/3", "2/3", 0.8221], ["Cl", "3e", 0.5, 0, 0], ["Cl", "6i", 0.1634, 0.8366, 0.6667]], "relaxed_in": "r²SCAN+rVV10", "starting_structure": "a calculated one from the Alexandria database"}, "values": {"magnetic_order": "antiferromagnetic", "kind_of_order_is_decided_in_this_method": false, "net_moment_μB_per_formula_unit": 0.0, "site_moments_μB": {"Pu": [5.03, -5.03]}, "with_spin_orbit": {"sizes_of_spin_moments_μB": {"Pu": 4.87}}, "without_it_on_the_same_k_points": {"sizes_of_spin_moments_μB": {"Pu": 5.03}}, "list_of_orders_from_another_structure_or_filling": [{"order": "the ground state's order (spins opposed in 1/3 of the Pu–Pu pairs at 5.57 Å and 2/3 at 7.55 Å)", "energy_meV_per_magnetic_atom": -80}, {"order": "spins opposed in 1/3 of the Pu–Pu pairs at 5.57 Å and 1/3 at 7.55 Å", "energy_meV_per_magnetic_atom": -80}, {"order": "spins opposed in 2/3 of the Pu–Pu pairs at 5.57 Å and 2/3 at 7.55 Å", "energy_meV_per_magnetic_atom": -65}, {"order": "spins opposed in 2/3 of the Pu–Pu pairs at 5.57 Å and 1/3 at 7.55 Å", "energy_meV_per_magnetic_atom": -37}, {"order": "parallel spins", "energy_meV_per_magnetic_atom": 0}, {"order": "spins opposed in all of the Pu–Pu pairs at 5.57 Å and none at 7.55 Å", "energy_meV_per_magnetic_atom": 43}]}, "ground_state": {"method": "r²SCAN+rVV10", "program": "dft", "energy_above_hull_meV_per_atom": 5}, "notes_on_the_results": {"notes": ["By their coarse meshes of k-points, the list's energies can be several meV off.", "The magnetic order is undecided, since the lowest states are too close to rank with confidence. One of them has a net moment of 11.0 μB per formula unit, and the values are for another. Spins are opposed in 1/3 of the Pu–Pu pairs at 5.58 Å and in 2/3 at 7.56 Å. The spins form alternating (011) layers, 5.5 Å apart. The pairs that Cl bridges at over 140° are Pu–Cl–Pu at 5.58 Å (180°), 1/3 opposed.", "This is the lowest state found from ten collinear starts. The list's distances and energies, per Pu, are from rougher runs with fewer k-points, on the structure to which parallel spins first relaxed. With the two compared states relaxed and with the full k-points, this state lies 0.3 meV per Pu below parallel spins. The list leaves out further states, from +0.3 up.", "Parallel spins gain 82 meV per Pu on leaving the crystal's symmetry, under which the electrons share a degenerate level's orbitals equally. That comes from filling some of those orbitals rather than others, together with the distortion, and mostly from the filling if the atoms hardly move. The comparison of the orders allows for it.", "Spin–orbit coupling, which the search of orders leaves out, splits an f shell's levels by itself, so the real crystal may gain nothing by distorting.", "In its magnetic order, a distortion strains the crystal by up to 0.4% and shifts atoms by up to 0.02 Å, which is averaged out in the structure that is given.", "The list is from before parallel spins gained 82 meV per Pu, so its differences hold much of that gain, and aren't couplings of the spins.", "The ground state's Fermi level lies about 0.2 eV above a gap of about 0.4 eV, with 2 electrons between them for every 30 atoms. DFT can miss strong correlation in the 5f bands of plutonium, so the real states at the Fermi level may be quite different."]}}